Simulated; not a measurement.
{"formula": "HfMoAl6", "space_group": "P4/mmm", "property": "electric field gradients and quadrupole couplings", "method": {"name": "r²SCAN", "program": "dft", "known_error": "In our tests on 74 crystals, 83 quadrupole couplings of various elements lay typically 10% from the measured ones, and within 25% four times in five, though small ones can be far off."}, "notes": ["The gradients are for atoms at rest. Vzz is the tensor's principal value of largest size. A coupling is the size of eQVzz/h, for the isotope's tabulated quadrupole moment Q (Stone, IAEA, INDC(NDS)-0833, 2021). A site's number counts its element's sites in the structure's order.", "Spin–orbit coupling is left out, which can move the gradients at and beside Hf. In our tests it moved some heavy elements' by next to nothing, and Bi's in Bi₂Se₃ by over half."], "caution": "Some of these results are doubtful; see the notes after them.", "values": {"sites": {"Hf": {"Vzz_1e21_V_per_m2": -10.5, "asymmetry": 0.0, "isotope": "177Hf", "quadrupole_coupling_size_MHz": 853, "highest_NQR_line_MHz": 183}, "Mo": {"Vzz_1e21_V_per_m2": -14.6, "asymmetry": 0.0, "isotope": "95Mo", "quadrupole_coupling_size_MHz": 7.78, "highest_NQR_line_MHz": 2.33}, "Al1": {"Vzz_1e21_V_per_m2": 3.35, "asymmetry": 0.0, "Vzz_axis": "along c", "isotope": "27Al", "quadrupole_coupling_size_MHz": 11.9, "highest_NQR_line_MHz": 3.56}, "Al2": {"Vzz_1e21_V_per_m2": 4.15, "asymmetry": 0.0, "Vzz_axis": "along c", "isotope": "27Al", "quadrupole_coupling_size_MHz": 14.7, "highest_NQR_line_MHz": 4.41}, "Al3": {"Vzz_1e21_V_per_m2": -0.94, "asymmetry": 0.7, "Vzz_axis": "along c", "isotope": "27Al", "quadrupole_coupling_size_MHz": 3.34, "highest_NQR_line_MHz": 0.929}}}, "structure": {"cell": {"a": 3.847, "c": 8.55}, "sites": [["Hf", "1a", 0, 0, 0], ["Mo", "1d", 0.5, 0.5, 0.5], ["Al", "1b", 0, 0, 0.5], ["Al", "1c", 0.5, 0.5, 0], ["Al", "4i", 0, 0.5, 0.2546]], "relaxed_in": "r²SCAN", "starting_structure": "a calculated one, made by putting other elements into a structure from the Materials Project or the Crystallography Open Database and relaxing it with the learned potential PET-OMat"}, "ground_state": {"method": "r²SCAN", "program": "dft", "energy_above_hull_meV_per_atom": 18, "magnetic_order": "none"}, "notes_on_the_results": {"notes": ["By Löwdin's projections, Al1's p orbital along the axis of Vzz holds 0.54 electrons, and the two across it 0.72 each on average; Al2's p orbital along the axis of Vzz holds 0.54 electrons, and the two across it 0.76 each on average; Al3's p orbital along the axis of Vzz holds 0.80 electrons, and the two across it 0.71 each on average. These counts move charge from anions to cations, so they compare only between sites with like neighbours, and to about 0.03 electron. In our tests such counts followed large changes of a gradient, but not always those of about 10%.", "At Hf and Mo, a coarser mesh of k-points may change the gradient by up to a quarter, or by 0.04 × 10²¹ V/m² where it is small."]}, "run_times": {"this_property": ["r²SCAN single point with electric field gradients (8 atoms, 3,072 k-points): 9 s on 16 vCPUs (AMD EPYC).", "r²SCAN single point with electric field gradients (8 atoms, 1,440 k-points): 17 s on 4 vCPUs (AMD EPYC).", "r²SCAN single point (8 atoms, 648 k-points): 10 s on 4 vCPUs (AMD EPYC).", "Together these used 4.2 vCPU-minutes."]}}